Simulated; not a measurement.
{"formula": "La2Pt3AuAl4", "space_group": "P-4m2", "property": "relaxed structure and formation energy", "method": {"name": "r²SCAN", "program": "dft", "known_error": "On alloys and other crystals with few anions or none in our tests, it missed measured formation enthalpies by 0.05 eV per atom and volumes by 1.5% on average. Its competing phases and elements may have used any of our builds. Put on one zero, their energies agreed within 0.13 meV per atom in nine of ten, but about one magnetic run in fifty ended in another state."}, "notes": ["A learned potential took the relaxation's first steps, and DFT finished it. No distortion of lower symmetry was looked for, except any that an order of spins or orbitals brings, so the crystal may be unstable against one.", "The values with spin–orbit coupling rest on a further run, with no atom moved. All the others leave it out.", "The hull is built from a list of measured and predicted phases of these elements, in the same method. Most of those were relaxed by a learned potential and then loosely by DFT, which in a few left the potential's cell as it was.", "In our tests the cohesive energies of 22 transition metals missed by 0.4 eV per atom on average, and a compound carries its elements' errors in proportion.", "The states at the Fermi level are averaged over about 0.1 eV.", "A label such as Pt1 counts that element's sites, in the structure's order.", "The formation energy is relative to double hcp La, fcc Pt, fcc Au and fcc Al.", "Our list of phases has no other structure of this formula, so none was compared."], "structure": {"cell": {"a": 4.393, "c": 10.293}, "sites": [["La", "2g", 0, 0.5, 0.2527], ["Pt", "1a", 0, 0, 0], ["Pt", "2g", 0, 0.5, 0.6289], ["Au", "1b", 0.5, 0.5, 0], ["Al", "1c", 0.5, 0.5, 0.5], ["Al", "1d", 0, 0, 0.5], ["Al", "2g", 0, 0.5, 0.8714]], "relaxed_in": "r²SCAN", "before_relaxation": {"source": "a calculated one from the Alexandria database", "space_group": "P-4m2", "cell": {"a": 4.374, "c": 10.494}, "sites": [["La", "2g", 0, 0.5, 0.2561], ["Pt", "1a", 0, 0, 0], ["Pt", "2g", 0, 0.5, 0.6296], ["Au", "1b", 0.5, 0.5, 0], ["Al", "1c", 0.5, 0.5, 0.5], ["Al", "1d", 0, 0, 0.5], ["Al", "2g", 0, 0.5, 0.8693]]}}, "values": {"formation_energy_eV_per_atom": -1.098, "energy_above_hull_meV_per_atom": 15, "cohesive_energy_eV_per_atom": 5.37, "band_gap_eV": 0.0, "states_at_fermi_level_per_eV_per_atom": 0.67, "unenhanced_sommerfeld_coefficient_mJ_per_K2_per_mol_of_atoms": 1.58, "density_g_per_cm3": 9.76, "volume_Å3_per_atom": 19.86, "magnetic_order": "none", "formation_energy_with_spin_orbit_eV_per_atom": -1.098, "band_gap_with_spin_orbit_eV": 0.0, "states_at_fermi_level_with_spin_orbit_per_eV_per_atom": 0.63, "dimensions_of_bonding": 3, "is_polar": false, "nearest_neighbours_Å": {"Pt–Al": 2.5, "Au–Al": 2.56, "La–Pt": 3.34}, "neighbours": {"La": "6 Pt (4 at 3.34 and 2 at 3.40 Å), 8 Al at 3.36 Å and 2 Au at 3.40 Å", "Pt1": "4 Al at 2.56 Å, 4 Au at 3.11 Å and 4 La at 3.40 Å [distorted cuboctahedron]", "Pt2": "5 Al (1 at 2.50 and 4 at 2.57 Å) and 4 La at 3.34 Å", "Au": "4 Al at 2.56 Å, 4 Pt at 3.11 Å and 4 La at 3.40 Å [distorted cuboctahedron]", "Al1 and Al2": "4 Pt at 2.57 Å, 4 Al at 3.11 Å and 4 La at 3.36 Å", "Al3": "3 Pt (1 at 2.50 and 2 at 2.56 Å), 2 Au at 2.56 Å and 4 La at 3.36 Å"}, "lowest_mixture_of_other_formulas": [{"formula": "LaPt2Al2", "space_group": "I4/mmm", "share_of_atoms": 0.5, "formation_energy_eV_per_atom": -1.206, "structure_is_from": "Alexandria"}, {"formula": "LaPtAuAl2", "space_group": "P4/nmm", "share_of_atoms": 0.5, "formation_energy_eV_per_atom": -1.02, "structure_is_from": "OQMD"}], "energy_above_that_mixture_meV_per_atom": 15}, "notes_on_the_results": {"notes": ["No lower state came from starting with parallel or opposed spins."]}, "run_times": {"relaxation_and_ground_state": ["The learned potential PET-MAD, first guess at the structure, which DFT may not use (10 atoms): 17 s on 4 vCPUs (AMD EPYC).", "r²SCAN single point, 8 runs (10 atoms): from 11 s (192 k-points, light settings) to 29 s (192 k-points, spin-polarised, light settings) on 4 vCPUs (AMD EPYC), summing to 2.6 min.", "r²SCAN single point, 4 runs (20 atoms, spin-polarised, light settings): from 14 s (98 k-points) to 24 s (96 k-points) on 16 vCPUs (AMD EPYC), summing to 77 s.", "r²SCAN relaxation, 2 runs (10 atoms): 11 s (196 k-points, 4 steps) and 17 s (432 k-points, 5 steps) on 16 vCPUs (AMD EPYC).", "r²SCAN single point with band energies (10 atoms, 256 k-points, bands at 115 k-points): 11 s on 16 vCPUs (AMD EPYC).", "r²SCAN single point with density of states (10 atoms, 147 k-points, 1,176-point k-mesh for the density of states): 10 s on 16 vCPUs (AMD EPYC).", "r²SCAN+SOC single point with density of states (10 atoms, 147 k-points, 1,176-point k-mesh for the density of states): 32 s on 16 vCPUs (AMD EPYC).", "Together these used 54 vCPU-minutes."]}}